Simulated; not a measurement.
{"material": "amorphous Hf₇₅Si₉Zr₉Ta₇ oxide", "nominal_atomic_percent": {"Hf": 24.71, "O": 67.05, "Si": 2.97, "Ta": 2.31, "Zr": 2.97}, "how_its_cells_were_made": "The learned potential PET-MAD-S 1.6 cooled 6 melts of about 99 atoms (starting temperature 4200 to 4400 K) at 93 to 98 K/ps, with its pressure corrected to DFT's, to 45% of their starting temperature, and then to 300 K in a few ps. VASP, in r²SCAN+rVV10 without spin, then relaxed each glass's atoms and volume at 0 K. Springs kept the hot anions from pairing. So fast a quench leaves more disorder than a real glass has, and the composition may really crystallise or unmix.", "cell": "Number 5 of 6. One cell's values scatter about the glass's.", "atoms_in_the_cell": {"Hf": 24, "O": 65, "Si": 3, "Ta": 2, "Zr": 3}, "structure": {"method": "A learned potential's quench, last relaxed in r²SCAN+rVV10 by our DFT code.", "cubic_cell_side_angstrom": 10.635, "positions_angstrom": {"Hf": [[5.14, 2.24, 9.43], [3.29, 0.57, 7.11], [7.1, 9.8, 2.67], [3.1, 3.83, 7.39], [6.4, 5.16, 7.48], [7.46, 6.0, 2.01], [2.79, 5.57, 4.86], [9.99, 8.04, 0.94], [3.99, 5.23, 1.37], [6.22, 7.88, 10.35], [6.02, 2.65, 1.89], [6.41, 9.77, 7.8], [3.26, 2.47, 4.15], [10.05, 6.57, 5.81], [8.97, 5.8, 9.35], [8.0, 4.06, 4.83], [8.47, 2.35, 7.88], [1.04, 0.65, 9.98], [4.02, 7.79, 7.02], [0.45, 8.4, 8.43], [9.64, 1.61, 2.67], [8.97, 9.74, 5.62], [7.0, 7.43, 4.98], [0.35, 3.09, 5.45]], "O": [[1.79, 4.74, 1.1], [4.59, 1.56, 5.49], [1.97, 4.8, 9.13], [2.96, 7.59, 5.31], [3.4, 6.56, 10.56], [1.14, 7.84, 1.86], [10.1, 3.51, 2.31], [4.85, 3.75, 0.28], [7.86, 1.36, 1.56], [6.9, 7.83, 2.97], [0.05, 7.06, 10.02], [0.73, 9.46, 3.93], [4.37, 3.65, 2.84], [3.93, 5.82, 7.98], [7.28, 4.13, 1.51], [1.39, 2.54, 10.32], [6.79, 9.64, 4.76], [8.16, 7.05, 0.23], [6.77, 2.77, 3.81], [8.98, 7.83, 4.68], [5.63, 9.34, 1.09], [10.52, 8.58, 6.54], [7.2, 1.74, 9.44], [2.26, 7.52, 8.32], [10.42, 0.77, 1.02], [3.53, 9.13, 2.83], [5.5, 6.71, 6.21], [5.09, 1.25, 0.59], [1.56, 4.97, 6.39], [3.24, 1.2, 2.65], [5.67, 6.39, 1.08], [6.99, 5.56, 3.9], [0.96, 1.52, 3.91], [6.88, 6.42, 8.89], [8.58, 9.43, 1.32], [7.97, 4.22, 8.53], [7.64, 8.53, 6.78], [4.01, 4.2, 5.59], [5.14, 3.69, 8.04], [1.8, 3.98, 3.94], [9.95, 4.82, 4.68], [10.35, 9.53, 9.96], [9.98, 6.55, 7.82], [2.66, 10.42, 0.32], [9.53, 6.37, 2.17], [9.22, 2.45, 4.59], [2.21, 2.34, 6.18], [9.75, 1.22, 9.05], [1.78, 10.25, 8.25], [0.92, 6.62, 4.27], [3.13, 6.3, 2.97], [7.72, 0.56, 6.73], [10.07, 3.23, 7.13], [5.13, 8.36, 8.75], [10.5, 0.47, 5.92], [10.16, 4.46, 10.24], [3.2, 2.13, 8.53], [8.74, 0.04, 3.76], [8.0, 5.77, 6.16], [4.64, 9.57, 6.56], [7.38, 9.5, 9.54], [5.12, 0.65, 8.18], [5.74, 0.66, 3.03], [2.5, 10.52, 5.38], [7.11, 3.13, 6.36]], "Si": [[1.08, 4.09, 10.4], [2.84, 6.21, 9.14], [1.03, 0.15, 4.84]], "Ta": [[2.08, 8.15, 3.44], [4.03, 10.55, 1.55]], "Zr": [[8.55, 0.38, 10.49], [6.43, 1.2, 5.02], [0.42, 5.14, 2.69]]}}, "density": {"method": "The volume that VASP's r²SCAN+rVV10 gave after the learned potential's quench.", "known_error": "It was 4% from the measured density (root mean square) in 45 oxide glasses and dense films.", "g_per_cm3": 8.34}, "thermal_conductivity": {"method": "Calculated by the harmonic theory of Allen and Feldman, in r²SCAN+rVV10 without spin, by our plane-wave PAW DFT code. That relaxed the cell's atoms again at its volume, to 0.003 eV/Å, and found its force constants by perturbation theory, at 500 eV and Γ. They were interpolated to 4×4×4 wavevectors, with the long-ranged forces of the Born charges. A mode's diffusivity sums its couplings to the others by the heat flux, and we gave that sum's delta function a Gaussian's standard deviation of 1.2 meV, which is four spacings of the lower half of the modes. The modes have Bose–Einstein statistics, and the structure is frozen at every temperature. Anharmonicity, the long free paths of sound waves, any electrons' heat and a film's interfaces are left out.", "known_error": "It usually reads low, and it failed its check on films. For about 55 bulk oxide glasses at room temperature, it gave a median 0.8 of the measured value, and 0.65 to 1.1 for eight in ten. About a quarter of those were measured as diffusivities, which we multiplied by our own heat capacities. For 19 oxide and nitride films the median was 0.8 too, but that range was 0.5 to 1.6, and it predicted the changes between one laboratory's films no better than assuming none. In–Zn and In–Ga–Zn oxides read 0.45 to 0.75, and no oxide of Hf or Zr could be checked. Other temperatures are nearly unchecked, and the cold values can be much lower still, as Si₃N₄'s was at 100 K.", "at_300_k_w_per_m_k": 0.802, "along_x_y_and_z_at_300_k_w_per_m_k": [0.734, 0.861, 0.811], "by_temperature_w_per_m_k": {"100 K": 0.394, "150 K": 0.545, "200 K": 0.659, "250 K": 0.742, "300 K": 0.802, "400 K": 0.877, "500 K": 0.919, "600 K": 0.944}}, "dielectric_response": {"method": "Perturbation theory in r²SCAN+rVV10 by our DFT code, on a shifted 2×2×2 mesh, with the ions' part from the harmonic modes at Γ. One soft mode can dominate that part in a cell.", "known_error": "These weren't themselves checked against measurements. In 356 oxide cells both constants were a median 2% above those of a method in VASP, whose static constant erred by about 25% against measured oxides. That one was 1.6 to 1.8 times too high for five of nine films with much La or Zr, and only 0.4 to 0.6 of the four highest measured constants, those of Nb₂O₅, SrTa₂O₆, LaLuO₃ and a bismuth borate.", "electronic_dielectric_constant": 4.24, "static_dielectric_constant": 19.2, "mean_born_charges_e": {"Hf": 5.02, "O": -2.45, "Si": 3.54, "Ta": 6.48, "Zr": 4.98}}, "run_times": ["r²SCAN+rVV10 relaxation, perturbation theory with a field and Allen–Feldman sums in our DFT code (97 atoms): 698 s on 16 vCPUs (AMD EPYC)."]}